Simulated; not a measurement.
{"subject": "HfS₂ with Ta on 11.1% of the Hf sites (1.7×10²¹ cm⁻³)", "series": ["Dopants on 11.1% of the Hf sites of HfS₂ (1.7×10²¹ cm⁻³)", "Ta on Hf in HfS₂"], "host": {"name": "HfS₂", "space_group": "P-3m1", "conventional_vectors_ang": {"a": [1.815, -3.144, 0.0], "b": [1.815, 3.144, 0.0], "c": [0.0, 0.0, 5.88]}, "about": "Its lattice was relaxed beforehand in our DFT code, with r²SCAN+rVV10. It's the bulk layered crystal, and not a monolayer. Where the cell has several layers, only one holds a dopant.", "conduction_edge_at": "L", "valence_edge_at": "a point 0.17 Å⁻¹ from Γ"}, "cell": {"about": "One neutral dopant in a periodic cell with the undoped lattice, so the dopants form an ordered array, all of them substitutional, with no pairs, clusters or compensating defects. It doesn't show whether so much can be dissolved, or how much of it would be active in a real sample. In particular, one neutral dopant can't form a negative DX centre by taking another's electron.", "formula": "Hf8S18Ta", "nearest_dopants_apart_ang": 8.6, "vectors_ang": [[0.0, 6.288, 5.88], [5.446, 3.144, -5.88], [-5.446, 3.144, -5.88]]}, "structure": {"method": "r²SCAN+rVV10 in VASP 6.6.1 (our patched build), on a k-mesh of 3×3×3, through Γ, with our own optimiser. PBEsol first relaxed 6 starts with no symmetry in a cell of 72 atoms: the dopant on its site, with its neighbours moved out or in, with a bond broken in either of two ways, and shaken. r²SCAN+rVV10 then relaxed the lowest few there, each with the symmetry that it nearly had, and the best once more with no symmetry and a bond stretched. The lowest, and up to three others that might be lower at this concentration, were then relaxed in this cell. A form with less symmetry is taken only if it's lower by about 0.03 eV. In r²SCAN+rVV10, a dopant whose valence differs from the replaced atom's began with a moment, and unless one is given lost it, or was lower without it. A hybrid's own relaxation, which wasn't run, might trap a carrier that this leaves free.", "site": "Hf site, beside 6 S", "point_group": "-3m", "keeps_the_site's_symmetry": true, "dopant's_move_ang": 0.0, "bonds_ang": ["S 2.489", "S 2.489", "S 2.489", "S 2.489", "S 2.489", "S 2.489"], "moment_bohr_magnetons": 0.84, "the_replaced_atom's_bonds_ang": ["S 2.539", "S 2.539", "S 2.539", "S 2.539", "S 2.539", "S 2.539"], "atoms_near_the_dopant_ang": ["Ta 0.000 0.000 0.000", "S 0.000 2.036 1.433", "S 0.000 -2.036 -1.433", "S -1.763 1.018 -1.433", "S 1.763 1.018 -1.433", "S 1.763 -1.018 1.433", "S -1.763 -1.018 1.433", "Hf 3.619 0.000 0.000", "Hf -3.619 0.000 0.000", "Hf -1.809 3.134 0.000", "Hf 1.809 3.134 0.000", "Hf 1.809 -3.134 0.000", "Hf -1.809 -3.134 0.000"]}, "lattice_strain": {"method": "r²SCAN+rVV10 in VASP 6.6.1 (our patched build): the doped cell's stress, less the undoped cell's and corrected for the plane waves' cutoff and the forces left on its atoms, over the host's stiffness. This is the strain that would free the cell, to first order, averaged over the dopant's orientations. It includes the free carriers' own effect. The bands below are at the undoped lattice, and the gap's further change is the undoped host's under this strain, in r²SCAN+rVV10.", "known_error": "Against measured lattices, for 17 dopants in Si, Ge, diamond, GaAs, GaSb and two oxides, the median error in the strain over the dopants' density was 0.25 Å³, or 9%, with every sign right, which passed our check. In those oxides, Nb's in SrTiO₃ was 1% too large, and Sn's in In₂O₃ 37% too small. It has no layered host.", "mean_linear_strain_percent": -0.503, "by_axis_percent": {"across c": -0.793, "along c": 0.076}, "linear_strain_over_the_dopants'_density_ang3": -3.04, "gap's_further_change_eV": -0.051}, "bands": {"method": "Each method is a self-consistent run in VASP 6.6.1 (our patched build) on the structure above, with a Gaussian smearing of 0.08 eV and no spin–orbit coupling. Our own script unfolds its orbitals by projecting them on the host's Bloch states. A doped cell's band edge is where most of the weight of the host's edge state has gone, so the dopant's own states may lie in the gap beyond it. Where the dopant splits degenerate states, an edge or valley is the mean of those that fold onto one k-point of the cell. Changes are from the same cell with no dopant, and an edge's own shift is against the mean potential at the cores of the host's atoms beyond the dopant's neighbours. A share on an atom is that of the weight within all the atoms' spheres. Carriers count as free where over half of their orbital (or 35%, if that gives a whole number of them) lies on the host's few states nearest the edge, or nearly all on its nearest dozen, and the edge itself holds some. Two filled orbitals that share one such state evenly count as one. The plane waves reach 330 eV, with the PAW files Hf_pv, S_GW and Ta_pv. The undoped host's Fermi surface for that many carriers comes from fine k-meshes of its primitive cell, in the same method, at 0 K, and gives the rigid bands' values. The unfolded band's shift and slope at 4 pairs of k-points then give the values with the dopant, and those with the same carriers in a uniform background in its place. Those points lie away from the array's Bragg planes, on HSE06's surface for the nearest of 0.5, 1, 2 or 3 carriers in the cell. An ordered array also slows an orbital just by mixing in the host's states that it folds nearby, as a random alloy wouldn't. So the slope is divided by that which the same mixture of up to 14 of the nearest would have in the rigid bands. The Fermi level and the edges keep the array's repulsion between those states, except among nearly level ones, whose mean is taken. The optical mass is ne²/ε₀ωp², with ωp unscreened, so a measured plasma edge lies lower by about √ε∞. It has no enhancement by phonons. None of these functionals has the carriers' dynamical screening, which narrows a real doped crystal's gap, and only the hybrid has part of their exchange. Levels are from the doped cell's valence edge, and their ranges are over the k-points that were run. The dopant's own are the states with over a quarter of their weight on it, within the energies that were looked at. For these levels, an edge that isn't well defined is taken as the undoped cell's, aligned by the potential at the cores, or, in a cell with no free carriers or partly filled band, as its lowest empty level, if that is higher.", "known_error": "The masses missed our check against measured plasma energies: for 10 pairs of host and dopant, HSE06's median error was 32%, and the meta-GGAs' 19 to 34%. In HSE06, Mo in In₂O₃ got no mass, and counts as a miss. P in Ge was within 1%, Sn in In₂O₃ about 10% too light, C in GaAs 45% too heavy, and Nb in SrTiO₃ 65% too light. Two labs' masses for Al in ZnO themselves differ by a factor of 1.8. The rise of the absorption edge, or of the Fermi level over the valence edge, missed our check: for 10 donors in oxides and GaN, HSE06's was always above the measured one, by a median of 0.24 eV, or 82%, and the meta-GGAs' by 0.23 to 0.29 eV. It had the right order in 39 of the 41 pairs of one lab's samples that differ by over 0.05 eV. The gap's narrowing by carriers missed our check: for Si in β-Ga₂O₃ and Zn in GaAs, HSE06 gave only about 12% of that inferred from measurements, and the meta-GGAs about 5%. Which of a dopant's carriers are bound, and its own levels, weren't checked against measurements, and one dopant in a cell can't be a mixture of charge states. Mo on 6.25% of In₂O₃'s In sites has no free electrons here in HSE06, though measured Mo-doped films have 2 to 5×10²⁰ cm⁻³. In our tests on F in ZnO and Al in Si, a cutoff of 620 eV with finer grids moved the meta-GGAs' change of gap, Fermi level and mass by at most 1%. For Al in 54 atoms of Si, a finer k-mesh moved HSE06's by 3%, 1% and under 1%. The array's shape matters. For 147 dopants in two shapes of cell, scaled to one concentration, r²SCAN's change of gap differed by a median of 0.012 eV (28% of it), and for one in ten by over 0.04 eV, or more than its own size. Between two shapes of cell, for 120 donors and acceptors in r²SCAN, the dopant's effect on the Fermi level differed by a median of 0.006 eV (2% of its depth), and for one in ten by over 0.04 eV (9%). Its effect on the mass differed by under 4% of the mass for nine in ten. ", "HSE06, a screened hybrid": {"k_mesh": "2×2×2, shifted off Γ", "spin": "It was started with a moment, and the array's moments are all parallel. An edge's level is the two spins' mean.", "outcome": "The dopant mixes so strongly with the host's conduction band that its electrons are neither clearly free nor clearly bound, so they are given no number, Fermi level or mass.", "moment_bohr_magnetons": {"in_the_dopant's_sphere": 0.41, "in_its_neighbours'": -0.01}, "undoped_gap_eV": 1.851, "conduction_edge": {"note": "It isn't well defined, since the dopant spreads its weight over levels that lie well apart.", "split_in_the_majority_spin_between": [{"shift_eV": -0.473, "weight_percent": 71}, {"shift_eV": 0.304, "weight_percent": 10}, {"shift_eV": 0.458, "weight_percent": 17}]}, "valence_edge": {"shift_eV": -0.028, "weight_kept_percent": 100, "on_the_dopant_percent": 0.2, "minority_spin_over_majority_eV": 0.011}, "conduction_band_at_the_level_that_one_electron_for_each_dopant_would_reach": {"slope_over_the_undoped_band's": 1.03, "at_each_pair_of_k_points": [1.03, 1.03, 1.03, 1.03], "with_only_the_seven_nearest_put_down_to_the_array": 0.97, "with_the_array's_own_slowing": 0.95, "weight_kept_percent": 75, "on_the_dopant_percent": 34.0, "mostly_in_its_shell": "d", "on_the_replaced_atom_when_undoped_percent": 8.3}, "impurity_bands_in_the_gap": [{"spin": "majority", "mean_eV": 1.46, "range_eV": [1.4, 1.61], "filled_percent": 78, "on_the_dopant_percent": 43, "on_its_neighbours_percent": 15, "can_hold_electrons": 1}], "energies_looked_at_eV": [-1.2, 4.8]}, "r²SCAN, a meta-GGA": {"k_mesh": "6×6×6, shifted off Γ", "spin": "It was started with a moment, and the array's moments are all parallel. An edge's level is the two spins' mean.", "outcome": "Each dopant gives 1 free electron to the host's conduction band, or 1.7×10²¹ cm⁻³.", "moment_bohr_magnetons": {"cell": 0.93, "in_the_dopant's_sphere": 0.36, "in_its_neighbours'": 0.01}, "undoped_gap_eV": 1.388, "gap_change_eV": -0.19, "conduction_edge": {"shift_eV": -0.223, "weight_kept_percent": 76, "on_the_dopant_percent": 31.0, "split_in_the_majority_spin_between": [{"shift_eV": -0.329, "weight_percent": 76}, {"shift_eV": 0.409, "weight_percent": 22}], "minority_spin_over_majority_eV": 0.212}, "valence_edge": {"shift_eV": -0.033, "weight_kept_percent": 99, "on_the_dopant_percent": 0.1, "minority_spin_over_majority_eV": 0.01}, "free_electrons": {"with_the_dopant": {"optical_mass_in_electron_masses": 0.755, "unscreened_plasma_energy_eV": 1.74}, "undoped_in_a_uniform_background": {"gap_change_eV": 0.029, "fermi_level_above_the_conduction_edge_eV": 0.185, "optical_mass_in_electron_masses": 0.718, "unscreened_plasma_energy_eV": 1.78}, "undoped_with_rigid_bands": {"fermi_level_above_the_conduction_edge_eV": 0.186, "optical_mass_in_electron_masses": 0.719, "optical_mass_by_axis": {"across c": 0.495, "along c": 7.5}, "unscreened_plasma_energy_eV": 1.78, "states_at_the_fermi_level_per_eV_cm3": 1.6e+22}, "rigid_bands'_change_with_spin_orbit_coupling": {"fermi_level's_depth_eV": 0.0, "optical_mass_percent": 0}}, "band_at_the_fermi_surface": {"slope_over_the_undoped_band's": 0.99, "at_each_pair_of_k_points": [0.99, 0.99, 0.99, 0.99], "with_only_the_seven_nearest_put_down_to_the_array": 0.95, "with_the_array's_own_slowing": 0.94, "weight_kept_percent": 78, "on_the_dopant_percent": 34.0, "mostly_in_its_shell": "d", "on_the_replaced_atom_when_undoped_percent": 8.2}, "dopant's_own_levels": [{"shell": "d", "lies": "in the conduction band", "spin": "majority", "mean_eV": 1.46, "range_eV": [1.11, 1.77], "filled_percent": 28, "on_the_dopant_percent": 48}, {"shell": "d", "lies": "in the conduction band", "spin": "minority", "mean_eV": 1.78, "range_eV": [1.33, 2.33], "filled_percent": 1, "on_the_dopant_percent": 35}], "energies_looked_at_eV": [-1.2, 4.1], "notes": ["It's given no Fermi level with the dopant, since in such layered cells the sampled k-points often disagree with the cell's own k-mesh. Its mass rests on the same points, and so is uncertain.", "The mass with the dopant is rough, and may change much with the cell, since the band keeps only 68% of its weight at the sampled k-points."]}, "TASK, a meta-GGA made for band gaps": {"k_mesh": "6×6×6, shifted off Γ", "spin": "It was started with a moment, and the array's moments are all parallel. An edge's level is the two spins' mean.", "outcome": "The dopant mixes so strongly with the host's conduction band that its electrons are neither clearly free nor clearly bound, so they are given no number, Fermi level or mass.", "moment_bohr_magnetons": {"in_the_dopant's_sphere": 0.52, "in_its_neighbours'": -0.07}, "undoped_gap_eV": 1.941, "conduction_edge": {"note": "It isn't well defined, since the dopant spreads its weight over levels that lie well apart.", "split_in_the_majority_spin_between": [{"shift_eV": -0.507, "weight_percent": 66}, {"shift_eV": 0.365, "weight_percent": 32}]}, "valence_edge": {"shift_eV": -0.019, "weight_kept_percent": 100, "on_the_dopant_percent": 0.2, "minority_spin_over_majority_eV": -0.006}, "conduction_band_at_the_level_that_one_electron_for_each_dopant_would_reach": {"slope_over_the_undoped_band's": 0.99, "at_each_pair_of_k_points": [1.0, 1.0, 1.0, 0.98], "with_only_the_seven_nearest_put_down_to_the_array": 0.93, "with_the_array's_own_slowing": 0.92, "weight_kept_percent": 75, "on_the_dopant_percent": 35.0, "mostly_in_its_shell": "d", "on_the_replaced_atom_when_undoped_percent": 8.4}, "impurity_bands_in_the_gap": [{"spin": "majority", "mean_eV": 1.76, "range_eV": [2.05], "filled_percent": 33, "on_the_dopant_percent": 54, "on_its_neighbours_percent": 16, "can_hold_electrons": 3}], "dopant's_own_levels": [{"shell": "d", "lies": "in the gap", "spin": "majority", "mean_eV": 1.77, "range_eV": [1.46, 2.05], "filled_percent": 30, "on_the_dopant_percent": 54}, {"shell": "d", "lies": "in the conduction band", "spin": "minority", "mean_eV": 2.58, "range_eV": [1.99, 3.45], "filled_percent": 0, "on_the_dopant_percent": 34}], "energies_looked_at_eV": [-1.0, 4.8]}, "LAK, a meta-GGA made for gaps and bonding": {"k_mesh": "6×6×6, shifted off Γ", "spin": "It was started with a moment, and the array's moments are all parallel. An edge's level is the two spins' mean.", "outcome": "Each dopant gives 1 free electron to the host's conduction band, or 1.7×10²¹ cm⁻³.", "moment_bohr_magnetons": {"cell": 0.99, "in_the_dopant's_sphere": 0.41, "in_its_neighbours'": 0.0}, "undoped_gap_eV": 1.619, "gap_change_eV": -0.199, "conduction_edge": {"shift_eV": -0.229, "weight_kept_percent": 74, "on_the_dopant_percent": 31.0, "split_in_the_majority_spin_between": [{"shift_eV": -0.361, "weight_percent": 74}, {"shift_eV": 0.399, "weight_percent": 22}], "minority_spin_over_majority_eV": 0.266}, "valence_edge": {"shift_eV": -0.029, "weight_kept_percent": 99, "on_the_dopant_percent": 0.1, "minority_spin_over_majority_eV": 0.003}, "free_electrons": {"with_the_dopant": {"optical_mass_in_electron_masses": 0.783, "unscreened_plasma_energy_eV": 1.71}, "undoped_in_a_uniform_background": {"gap_change_eV": 0.033, "fermi_level_above_the_conduction_edge_eV": 0.179, "optical_mass_in_electron_masses": 0.749, "unscreened_plasma_energy_eV": 1.75}, "undoped_with_rigid_bands": {"fermi_level_above_the_conduction_edge_eV": 0.179, "optical_mass_in_electron_masses": 0.75, "optical_mass_by_axis": {"across c": 0.516, "along c": 8.08}, "unscreened_plasma_energy_eV": 1.74, "states_at_the_fermi_level_per_eV_cm3": 1.6e+22}}, "band_at_the_fermi_surface": {"slope_over_the_undoped_band's": 0.99, "at_each_pair_of_k_points": [0.99, 1.0, 0.99, 0.99], "with_only_the_seven_nearest_put_down_to_the_array": 0.94, "with_the_array's_own_slowing": 0.93, "weight_kept_percent": 76, "on_the_dopant_percent": 34.0, "mostly_in_its_shell": "d", "on_the_replaced_atom_when_undoped_percent": 8.4}, "dopant's_own_levels": [{"shell": "d", "lies": "in the conduction band", "spin": "majority", "mean_eV": 1.63, "range_eV": [1.3, 1.9], "filled_percent": 30, "on_the_dopant_percent": 50}, {"shell": "d", "lies": "in the conduction band", "spin": "minority", "mean_eV": 2.08, "range_eV": [1.62, 2.58], "filled_percent": 0, "on_the_dopant_percent": 34}], "energies_looked_at_eV": [-1.0, 4.4], "notes": ["It's given no Fermi level with the dopant, since in such layered cells the sampled k-points often disagree with the cell's own k-mesh. Its mass rests on the same points, and so is uncertain.", "The mass with the dopant is rough, and may change much with the cell, since the band keeps only 62% of its weight at the sampled k-points."]}}, "run_times": ["PBEsol relaxation of a doped cell in VASP, 6 runs (72 atoms): 623 to 2,336 s each on 16 vCPUs (AMD EPYC, Intel Xeon).", "r²SCAN+rVV10 relaxation of a doped cell in VASP, 5 runs (72 atoms): 648 to 6,483 s each on 32 vCPUs (AMD EPYC, Intel Xeon).", "r²SCAN+rVV10 relaxation of a doped cell in VASP, 2 runs (27 atoms): 347 to 841 s each on 16 vCPUs (AMD EPYC).", "r²SCAN+rVV10 stress of the doped cell in VASP (27 atoms): 1,469 s on 16 vCPUs (AMD EPYC).", "r²SCAN+rVV10 stress of the undoped cell in VASP (27 atoms): 596 s on 16 vCPUs (Intel Xeon).", "r²SCAN bands of the doped cell in VASP (27 atoms): 487 s on 32 vCPUs (Intel Xeon).", "r²SCAN bands of the undoped cell in VASP (27 atoms): 226 s on 32 vCPUs (Intel Xeon).", "r²SCAN bands of the undoped cell with carriers in a uniform background in VASP (27 atoms): 251 s on 32 vCPUs (AMD EPYC).", "TASK bands of the doped cell in VASP (27 atoms): 502 s on 32 vCPUs (AMD EPYC).", "TASK bands of the undoped cell in VASP (27 atoms): 229 s on 32 vCPUs (AMD EPYC).", "TASK bands of the undoped cell with carriers in a uniform background in VASP (27 atoms): 221 s on 32 vCPUs (AMD EPYC).", "LAK bands of the doped cell in VASP (27 atoms): 638 s on 32 vCPUs (AMD EPYC).", "LAK bands of the undoped cell in VASP (27 atoms): 255 s on 32 vCPUs (AMD EPYC).", "LAK bands of the undoped cell with carriers in a uniform background in VASP (27 atoms): 203 s on 32 vCPUs (Intel Xeon).", "HSE06 bands of the doped cell in VASP (27 atoms): 640 s on 32 vCPUs (Intel Xeon).", "HSE06 bands of the undoped cell in VASP (27 atoms): 306 s on 32 vCPUs (Intel Xeon).", "HSE06 bands of the undoped cell with carriers in a uniform background in VASP (27 atoms): 778 s on 32 vCPUs (AMD EPYC)."]}